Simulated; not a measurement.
{"formula": "HgCd3Te4", "space_group": "P-43m", "property": "relaxed structure and formation energy", "method": {"name": "r²SCAN+rVV10", "program": "dft", "known_error": "On compounds with a large volume per atom in our tests, it missed measured formation enthalpies by 0.06 eV per atom and volumes by 1.7% on average. Its competing phases and elements may have used one too. Put on one zero, their energies agreed within 0.13 meV per atom in nine of ten, but about one magnetic run in fifty ended in another state."}, "notes": ["A learned potential took the relaxation's first steps, and DFT finished it. No distortion of lower symmetry was looked for, except any that an order of spins or orbitals brings, so the crystal may be unstable against one.", "The values with spin–orbit coupling rest on a further run, with no atom moved. All the others leave it out.", "The hull is built from a list of measured and predicted phases of these elements, in the same method. Most of those were relaxed by a learned potential and then loosely by DFT, which in a few left the potential's cell as it was.", "The formation energy is relative to solid Hg, hcp Cd and trigonal Te.", "Its two gaps alone don't show whether spin–orbit coupling has inverted the bands.", "Without spin–orbit coupling, a narrow gap in r²SCAN+rVV10 of a compound of Sb, Te, Hg or Tl can be too wide as well as too narrow.", "With spin–orbit coupling a gap in r²SCAN+rVV10 is usually too narrow, unless the bands are inverted, so it needn't be nearer the real one than the gap without."], "values": {"formation_energy_eV_per_atom": -0.424, "energy_above_hull_meV_per_atom": 4, "cohesive_energy_eV_per_atom": 2.27, "band_gap_eV": 0.71, "gap_is_direct": true, "least_direct_gap_eV": 0.71, "density_g_per_cm3": 6.28, "volume_Å3_per_atom": 34.63, "magnetic_order": "none", "formation_energy_with_spin_orbit_eV_per_atom": -0.422, "band_gap_with_spin_orbit_eV": 0.45, "least_direct_gap_with_spin_orbit_eV": 0.45, "dimensions_of_bonding": 3, "is_polar": false, "nearest_neighbours_Å": {"Cd–Te": 2.82, "Hg–Te": 2.83}, "neighbours": {"Hg": "4 Te at 2.83 Å [HgTe₄ tetrahedron]", "Cd": "4 Te at 2.82 Å [CdTe₄ tetrahedron]", "Te": "3 Cd at 2.82 Å and 1 Hg at 2.83 Å"}, "lowest_mixture_of_other_formulas": [{"formula": "CdTe", "space_group": "F-43m", "share_of_atoms": 0.75, "formation_energy_eV_per_atom": -0.517, "structure_is_from": "the Materials Project"}, {"formula": "HgTe", "space_group": "F-43m", "share_of_atoms": 0.25, "formation_energy_eV_per_atom": -0.161, "structure_is_from": "the Materials Project"}], "energy_above_that_mixture_meV_per_atom": 4}, "measured": ["Measured on Cd0.75Hg0.25Te (alloy, F-43m): optical gap 1.15 eV (film, electrodeposited as x = 0.72, annealed at 300 C with Hg loss, optical absorption).", "Measured on Cd0.75Hg0.25Te (alloy, F-43m): optical gap 1.03 eV (film, electrodeposited, annealed at 300 C, optical absorption)."], "structure": {"cell": {"a": 6.519}, "sites": [["Hg", "1a", 0, 0, 0], ["Cd", "3c", 0, 0.5, 0.5], ["Te", "4e", 0.2506, 0.2506, 0.2506]], "relaxed_in": "r²SCAN+rVV10", "before_relaxation": {"source": "an ordered model of a disordered alloy, made by putting other elements into a structure from the Materials Project or the Crystallography Open Database and relaxing it with the learned potential PET-OMat", "space_group": "P-43m", "cell": {"a": 6.639}, "sites": [["Hg", "1a", 0, 0, 0], ["Cd", "3c", 0, 0.5, 0.5], ["Te", "4e", 0.2508, 0.2508, 0.2508]]}}, "notes_on_the_results": {"notes": ["Through its 4 Te, Hg shares corners with 12 Cd. Through its 4 Te, Cd shares corners with 4 Hg and 8 Cd (Cd–Te–Cd 110°).", "Another structure of this formula, one from Alexandria in space group P-4m2, lies 1 meV per atom below the crystal, which counts as a tie, and has nearly the same volume.", "No moments survive from a start with parallel spins.", "The band gap is direct, at Γ."]}, "run_times": {"relaxation_and_ground_state": ["The learned potential PET-MAD, first guess at the structure, which DFT may not use (8 atoms): 9 s on 4 vCPUs (Intel Xeon).", "r²SCAN+rVV10 single point, 3 runs (8 atoms): from 7 s (32 k-points, spin-polarised) to 11 s (128 k-points) on 4 vCPUs (AMD EPYC), summing to 26 s.", "r²SCAN+rVV10 relaxation (8 atoms, 5×5×5 k-mesh, 5 steps): 16 s on 4 vCPUs (AMD EPYC).", "r²SCAN+rVV10 single point with band energies, 2 runs (8 atoms, 5×5×5 k-mesh): 10 s (bands at 2 k-points) and 17 s (bands at 36 k-points) on 4 vCPUs (AMD EPYC).", "r²SCAN+rVV10+SOC single point with band energies, 2 runs (8 atoms, 54 k-points): 11 s (bands at 7 k-points) and 11 s (with a search for the band edges over many further k-points) on 16 vCPUs (AMD EPYC).", "Together these used 11 vCPU-minutes."]}}